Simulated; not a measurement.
{"formula": "LiU3O8", "space_group": "Amm2", "property": "refractive index and optical absorption", "method": {"name": "r²SCAN+U by independent particles, moved to HSE06's gap, without excitons, local fields, phonons or spin–orbit coupling", "program": "dft", "known_error": "We have no test on magnets, and in our tests on 54 other crystals with direct gaps over 1.2 eV, it missed the refractive index measured below the gap by 3% on average."}, "notes": ["In a magnet one shift for all transitions is crude, and those within an ion's own shell, which colour many such crystals, are missing. With uranium, spin–orbit coupling could lower the edge by anything from almost nothing to about 1.2 eV, and no value from this spectrum is corrected for that. If p, d or f levels of uranium form a band edge, spin–orbit coupling mixes them, which can brighten a weak or forbidden transition, though not one that parity forbids. r²SCAN+U misplaces the f levels of uranium, so the transitions from or to them are unreliable.", "Spin–orbit coupling, which is left out, splits a partly filled f shell, and may change the gap and this spectrum markedly.", "The onsets share the error of HSE06's gap. We have no test on such magnets, and in our tests on four magnetic dioxides of actinides HSE06 missed the measured gap by 0.3 eV on average.", "The remaining notes are on the crystal's structure and ground state.", "The ground state's moments on uranium are the spins alone, without the orbital moments that spin–orbit coupling brings. The real moments on uranium, and their order, may be quite different, or they may vanish.", "In our tests on UO₂, CeO₂ and CeF₃, the gap in r²SCAN+U was about 1 to 3 eV too narrow (against the measured gaps in Chen and Kaltsoyannis, J. Phys. Chem. C 126, 11426, 2022; Lukens et al., Chemical Science, 2023; and Itoh et al., Journal of Luminescence, 2009).", "With spin–orbit coupling a gap in r²SCAN+U is usually too narrow, so it needn't be nearer the real one than the gap without.", "r²SCAN+U can choose the wrong magnetic order, or give one to a crystal that really has none."], "values": {"refractive_index_at_long_wavelengths": 2.15, "electronic_permittivity": 4.62, "refractive_index_at_589_nm": 2.22, "refractive_index_at_589_nm_by_polarisation": {"along a": 2.22, "along b": 2.22, "along c": 2.23}, "birefringence_at_long_wavelengths": 0.011, "birefringence_at_589_nm": 0.009, "abbe_number": 22, "onset_of_direct_absorption_at_1_per_μm_eV": 3.67, "onset_above_band_gap_eV": 0.22, "onset_of_direct_absorption_at_10_per_μm_eV": 4.53, "direct_absorption_at_589_nm_per_μm": 0, "efficiency_of_an_ideal_solar_cell_0.5_μm_thick_by_direct_absorption_percent": 0.8}, "structure": {"cell": {"a": 4.208, "b": 11.951, "c": 6.843}, "sites": [["Li", "2a", 0, 0, 0], ["U", "2b", 0.5, 0, 0.3531], ["U", "4e", 0.5, 0.1786, 0.8751], ["O", "2a", 0, 0, 0.3031], ["O", "2b", 0.5, 0, 0.961], ["O", "4d", 0, 0.1587, 0.888], ["O", "4e", 0.5, 0.1261, 0.5761], ["O", "4e", 0.5, 0.1673, 0.2026]], "relaxed_in": "r²SCAN+U (U = 1 eV on uranium)", "starting_structure": "a calculated one from the Materials Project"}, "ground_state": {"method": "r²SCAN+U", "program": "dft", "energy_above_hull_meV_per_atom": 2, "magnetic_order": "antiferromagnetic"}, "notes_on_the_results": {"notes": ["Every transition is moved up by 1.38 eV, which makes the least direct gap 3.48 eV, as in HSE06. The band gap in HSE06 is 3.45 eV, and without phonons nothing is absorbed between the two.", "The transition across r²SCAN+U's least direct gap is forbidden or nearly so: its Kane energy 2|p|²/m is under 0.01 eV. The first transition at that point whose mean Kane energy is 1 eV or more lies 1.55 eV higher.", "The polarisations' onsets lie close together: their spread, from where one reaches 1 per μm to where all do, is 0.02 eV.", "Up to 10 eV, the mean ε₂, smoothed by 0.1 eV, has a peak of 6.0 at 5.6 eV."]}, "run_times": {"this_property": ["HSE06 single point with band energies, 2 runs (24 atoms, 3×3×3 k-mesh, bands at 6 k-points, spin-polarised): 13 min each on 16 vCPUs (Intel Xeon).", "PBEsol+U single point, 2 runs (24 atoms, 12 k-points, spin-polarised): 37 to 46 s each on 4 vCPUs (Intel Xeon).", "PBEsol+U search for the lowest filling of the orbitals (24 atoms, 12 k-points, spin-polarised, light settings): 3.1 min on 4 vCPUs (Intel Xeon).", "r²SCAN+U single point with independent-particle optics, 2 runs (24 atoms, 144 k-points, spin-polarised): 1.9 min (1 k-point for the optics, 107 empty bands) and 39 min (146 empty bands, k·p interpolation between the k-points) on 16 vCPUs (Intel Xeon).", "Together these used 18 vCPU-hours."]}}